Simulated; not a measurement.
{"formula": "Co2GaGe", "space_group": "P4/mmm", "property": "relaxed structure and formation energy", "method": {"name": "r²SCAN", "program": "dft", "known_error": "On magnetic metals in our tests, it missed measured formation enthalpies by 0.08 eV per atom and volumes by 2% on average. Its competing phases and elements may have used any of our builds. Put on one zero, their energies agreed within 0.13 meV per atom in nine of ten, but about one magnetic run in fifty ended in another state."}, "notes": ["The hull is built from a list of measured and predicted phases of these elements, in the same method. Most of those were relaxed by a learned potential and then loosely by DFT, which in a few left the potential's cell as it was.", "In our tests the cohesive energies of 22 transition metals missed by 0.4 eV per atom on average, and a compound carries its elements' errors in proportion.", "The states at the Fermi level are averaged over about 0.1 eV.", "The formation energy is relative to ferromagnetic fcc Co (lower in r²SCAN than its usual form), α-Ga and diamond Ge.", "Our list of phases has no other structure of this formula, so none was compared.", "r²SCAN puts the magnetic metals Cr, Fe and Co too low in energy beside many of their compounds, so one that has been made can seem unstable, most of all where that element is among its competing phases. In our tests, the formation energies of CoSb, Co₂P, Zr₂Co, HfCo₂, FeGe, FeSi and Cr₃Si lay about 0.1 to 0.2 eV per atom above measured ones, but those of Pt's alloys with Cr or Fe (CrPt₃, FePt, FePt₃ and Fe₃Pt) lay about as far below.", "r²SCAN can give a metal moments that are too large, or that the real one lacks, and can choose the wrong order."], "values": {"formation_energy_eV_per_atom": -0.057, "energy_above_hull_meV_per_atom": 90, "cohesive_energy_eV_per_atom": 4.1, "band_gap_eV": 0.0, "states_at_fermi_level_per_eV_per_atom": 0.32, "unenhanced_sommerfeld_coefficient_mJ_per_K2_per_mol_of_atoms": 0.75, "density_g_per_cm3": 9.17, "volume_Å3_per_atom": 11.78, "magnetic_order": "ferromagnetic", "kind_of_order_is_decided_in_this_method": true, "net_moment_μB_per_formula_unit": 1.45, "dimensions_of_bonding": 3, "is_polar": false, "nearest_neighbours_Å": {"Co–Ga": 2.48, "Co–Ge": 2.48}, "neighbours": {"Co": "4 Ga at 2.48 Å, 4 Ge at 2.48 Å and 6 Co (4 at 2.86 and 2 at 2.87 Å)", "Ga": "8 Co at 2.48 Å, 4 Ge at 2.86 Å and 2 Ga at 2.87 Å", "Ge": "8 Co at 2.48 Å, 4 Ga at 2.86 Å and 2 Ge at 2.87 Å"}, "lowest_mixture_of_other_formulas": [{"formula": "CoGa", "space_group": "Pm-3m", "share_of_atoms": 0.5, "formation_energy_eV_per_atom": -0.189, "structure_is_from": "the Materials Project"}, {"formula": "CoGe", "space_group": "Pnma", "share_of_atoms": 0.5, "formation_energy_eV_per_atom": -0.104, "structure_is_by_analogy": true}], "energy_above_that_mixture_meV_per_atom": 90}, "structure": {"cell": {"a": 4.051, "c": 2.872}, "sites": [["Co", "2e", 0, 0.5, 0.5], ["Ga", "1a", 0, 0, 0], ["Ge", "1c", 0.5, 0.5, 0]], "relaxed_in": "r²SCAN", "before_relaxation": {"source": "a calculated one from the Alexandria database", "space_group": "P4/mmm", "cell": {"a": 3.942, "c": 3.119}, "sites": [["Co", "2e", 0, 0.5, 0.5], ["Ga", "1a", 0, 0, 0], ["Ge", "1c", 0.5, 0.5, 0]]}}, "notes_on_the_results": {"notes": ["DFT reaches this structure both by itself and after a learned potential has taken the relaxation's first steps. No distortion of lower symmetry was looked for, except any that an order of spins or orbitals brings, so the crystal may be unstable against one."]}, "run_times": {"relaxation_and_ground_state": ["The learned potential PET-OMat, first guess at the structure, which DFT may not use (4 atoms): 8 s on 4 vCPUs (Intel Xeon).", "r²SCAN single point, 21 runs: from 6 s (4 atoms, 180 k-points, spin-polarised) to 29 s (16 atoms, 256 k-points, spin-polarised, light settings) on 4 vCPUs, summing to 4.0 min.", "r²SCAN single point (8 atoms, 864 k-points, spin-polarised): 13 s on 16 vCPUs (AMD EPYC).", "r²SCAN relaxation, 3 runs (4 atoms, spin-polarised): from 6 s (300 k-points, 2 steps) to 20 s (784 k-points, 5 steps) on 4 vCPUs, summing to 41 s.", "r²SCAN relaxation, 2 runs (spin-polarised): 12 s (4 atoms, 4,096 k-points, 6 steps) and 15 s (8 atoms, 400 k-points, 9 steps) on 16 vCPUs (AMD EPYC).", "r²SCAN single point, 2 runs (spin-polarised, light settings): 53 s (8 atoms, 490 k-points) and 2.1 min (4 atoms, 882 k-points) on 4 vCPUs.", "r²SCAN single point with band energies (4 atoms, 4,096 k-points, bands at 385 k-points, spin-polarised): 11 s on 16 vCPUs (AMD EPYC).", "Together these used 45 vCPU-minutes."]}}